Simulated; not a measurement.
{"layers_of": "IrCp", "formula": "IrC5H5", "series": "Only the coverage changes.", "abbreviations": {"Cp": "cyclopentadienyl, C5H5"}, "face": "IrAl(110)", "about": "Part of a network of reactions for the thermal atomic layer deposition of IrAl on itself. The slab was cut from the crystal at rev-vdW-DF2's lattice (a = 3.006 Å), and is 6.5 Å thick, with its lowest 50% of atoms held and Al and Ir outermost. In rev-vdW-DF2 it had the lowest surface energy, by only 1 to 3%, of 8 endings of 5 low-index faces that aren't polar, each in its smallest cell, at chemical potentials midway between those of the film's equilibria with its two neighbouring solids. In rev-vdW-DF2's tests of this slab with Cl, CO and an adatom, a finer k-mesh than the energies' moved an energy of adsorption by up to 0.04 eV (2.2%), a wider cell (where the site was the same) by 0.02 eV (1.0%), and more held layers by 0.08 eV (4.1%), where the percentages are of those energies' mean size.", "method": "Plane-wave PAW DFT in our DFT code. rev-vdW-DF2 made the structures and vibrations, from starts that learned potentials proposed, and r²SCAN+rVV10, optB88-vdW and RPBE are single points on those structures. optB88-vdW is close kin to rev-vdW-DF2, so their agreement shows little. RPBE has no dispersion, so it binds large fragments too weakly, to the slab and to each other. A star marks what is adsorbed. Energies are electronic, with no zero-point energy unless they say so. PET-MAD ran with D3 dispersion. The slab is Al32Ir32, with its lowest 32 atoms held, in a cell of 1.02 nm² by 25 Å, with a dipole correction. Its k-mesh is 2×2 shifted for structures and 3×3 for energies, which are extrapolated from a Gaussian smearing of 0.2 eV. Each energy had a search for lower electronic states. rev-vdW-DF2's also tested for a magnet, and the other methods have spin only where it found one. Each layer is the lowest that was found with every copy whole and touching the slab, and with no atom of the slab over about 1.8 Å from its site. It has to repeat with the cell, so an order that doesn't fit is missed. Copies may not come within bonding distance, of about 1.25 single bonds, except by metal, Si or B atoms, or as bare P. Nothing here tests a layer against breaking up, or against a compound of the film. The cell holds only a few copies, and some counts can't pack evenly in it. So where the binding jumps, and by how much, depends on the cell as well as on the ligand. ", "known_errors": ["Against 9 binding energies of H, O and small molecules on Ru, Rh and Ir, derived from measurements, the mean absolute error was 0.33 eV (29% of the mean size) in rev-vdW-DF2, 0.49 (43%) in r²SCAN+rVV10, 0.33 (29%) in optB88-vdW and 0.29 (25%) in RPBE. In rev-vdW-DF2, all of them were too strong. RPBE's error is mostly that of NH₃ and two alkanes, which it binds too weakly or not at all. In rev-vdW-DF2, 7 differences between them of over 0.2 eV (0.61 on average) were 25% off, and 100% had the right sign. So rev-vdW-DF2 missed our pass mark (0.2 eV and 25%, with differences under 50% off and 85% right in sign). Trends between faces are barely tested. No measured case had a halogen, a precursor or a large ligand, or was on Mo or a compound.", "Against the 7 densest layers seen in vacuum on Ru and Rh, the mean absolute error was 0.10 of a layer (17% of the mean size) in rev-vdW-DF2, 0.14 (23%) in r²SCAN+rVV10, 0.10 (17%) in optB88-vdW and 0.08 (14%) in RPBE. Ours end where one more molecule binds by under 30 kT, partly at assumed temperatures, and Cl's and Br's were 56% and 31% too dense in rev-vdW-DF2, though slow sticking may limit the measured ones. Against 2 measured falls of binding with coverage on Ru, the mean absolute error was 0.18 eV (41% of the mean size) in rev-vdW-DF2, 0.15 (34%) in r²SCAN+rVV10, 0.18 (40%) in optB88-vdW and 0.07 (16%) in RPBE. So rev-vdW-DF2 met our pass mark (20% in the layers, and 0.2 eV and 50% in the falls). No measured case was of a large ligand, or on Mo or a compound.", "For 42 random fragments and faces, a search twice as long from another seed differed by 0.010 eV a copy on average over 216 counts (4% of their mean change with coverage), and 0.24 at worst, where no atom of the slab had moved by over 0.8 Å. Where one had, it was 0.037 eV a copy on average over 69 counts (11% of their mean change with coverage), and 0.23 at worst.", "In 54 random cases with no spin in the narrower cells, VASP's r²SCAN+rVV10 gave the changes in a copy's mean energy with coverage within 0.011 eV of this program's on average (2.4% of their mean size), and 0.05 eV at worst."], "search": "At each count the learned potential PET-MAD began 64 to 96 relaxations, of ordered and random arrangements and of changes to the lowest. Another learned potential also ranked the lowest, with short anneals. DFT relaxed up to 5 of each count, and a lower one may exist.", "reaction": "Ir(solid) + 5 CH4(g) → Ir(Cp)* + 7.5 H2(g)", "how_to_read": "A further copy's energy is the mean for those added since the row before. Structures have z from the clean slab's highest atom, and leave out H. Distances between copies leave out H.", "clean_face_in_rev-vdW-DF2": {"sides_Å": [[10.41, 0.0], [-3.47, 9.82]], "repeats_of_its_smallest_cell": 8, "work_function_eV": 5.22, "highest_atoms_Å": "Al 6.94 6.14 -2.25; Al 1.74 6.14 -2.25; Al 5.21 3.68 -2.25; Al 8.68 1.23 -2.25; Al 0.00 3.68 -2.25; Al 3.47 1.23 -2.25; Al 3.47 8.59 -2.25; Al -1.74 8.59 -2.25; Ir 4.34 6.14 -2.33; Ir -0.87 6.14 -2.33; Ir 2.60 3.68 -2.33; Ir 6.08 1.23 -2.33; Ir 7.81 3.68 -2.33; Ir 0.87 1.23 -2.33; Ir 0.87 8.59 -2.33; Ir 6.08 8.59 -2.33; Al 5.21 7.36 0.00; Al 0.00 7.36 0.00; Al 3.47 4.91 0.00; Al 6.94 2.45 0.00; Al -1.73 4.91 0.00; Al 1.74 2.45 0.00; Al 5.21 0.00 0.00; Al 0.00 0.00 0.00; Ir 6.08 4.91 -0.25; Ir 0.87 4.91 -0.25; Ir 4.34 2.45 -0.24; Ir 7.81 0.00 -0.24; Ir -0.87 2.45 -0.24; Ir 2.60 0.00 -0.24; Ir 2.60 7.36 -0.25; Ir -2.60 7.36 -0.25"}, "layers": [{"copies": 1, "per_nm²": 1.0, "each_further_copy_eV": {"rev-vdW-DF2": 5.4, "r²SCAN+rVV10": 5.96, "optB88-vdW": 5.34, "RPBE": 6.5, "range": "1.16 eV, 20% of their mean size (0.62 eV without RPBE)", "signs": "agree"}, "in_rev-vdW-DF2": {"copies_by_their_bonds": {"Ir to 2 Al and 2 Ir": 1}, "bonds_to_the_slab_Å": {"Ir–Al": "2.41 to 2.42", "Ir–Ir": "2.70 to 2.78"}, "mean_bader_charge_e": -0.78, "work_function_eV": 4.33, "largest_move_of_a_slab_atom_Å": 0.26, "structure_Å": "Ir 4.38 -1.25 1.62; C 5.53 -1.06 3.50; C 4.88 -2.34 3.50; C 3.46 -2.11 3.50; C 3.23 -0.70 3.49; C 4.51 -0.04 3.49"}}, {"copies": 2, "per_nm²": 2.0, "each_further_copy_eV": {"rev-vdW-DF2": 5.62, "r²SCAN+rVV10": 6.22, "optB88-vdW": 5.56, "RPBE": 7.01, "range": "1.45 eV, 24% of their mean size (0.66 eV without RPBE)", "signs": "agree"}, "mean_of_all_copies_eV": {"rev-vdW-DF2": 5.51, "r²SCAN+rVV10": 6.09, "optB88-vdW": 5.45, "RPBE": 6.75}, "in_rev-vdW-DF2": {"copies_by_their_bonds": {"Ir to 2 Al and 2 Ir": 2}, "bonds_to_the_slab_Å": {"Ir–Al": "2.43 to 2.96", "Ir–Ir": "2.68 to 3.00"}, "to_the_nearest_other_copy_Å": "2.75", "contacts_of_bonding_length_between_copies": {"Ir–Ir": 1}, "mean_bader_charge_e": -0.52, "work_function_eV": 3.75, "largest_move_of_a_slab_atom_Å": 0.33, "structure_Å": "Ir 1.64 6.27 2.01; C 1.45 8.29 2.99; C 2.45 7.52 3.68; C 1.80 6.37 4.23; C 0.41 6.40 3.86; C 0.20 7.60 3.09; Ir 2.48 3.65 1.84; C 2.64 1.55 2.79; C 3.73 2.39 3.19; C 3.19 3.45 3.97; C 1.76 3.28 4.02; C 1.43 2.09 3.31"}}, {"copies": 3, "per_nm²": 2.9, "each_further_copy_eV": {"rev-vdW-DF2": 5.57, "r²SCAN+rVV10": 6.14, "optB88-vdW": 5.44, "RPBE": 7.21, "range": "1.77 eV, 29% of their mean size (0.70 eV without RPBE)", "signs": "agree"}, "mean_of_all_copies_eV": {"rev-vdW-DF2": 5.53, "r²SCAN+rVV10": 6.11, "optB88-vdW": 5.45, "RPBE": 6.91}, "in_rev-vdW-DF2": {"copies_by_their_bonds": {"Ir to 2 Al and 2 Ir": 3}, "bonds_to_the_slab_Å": {"Ir–Al": "2.41 to 2.90", "Ir–Ir": "2.64 to 2.91"}, "to_the_nearest_other_copy_Å": "2.75 to 3.39", "contacts_of_bonding_length_between_copies": {"Ir–Ir": 1}, "mean_bader_charge_e": -0.66, "work_function_eV": 3.71, "largest_move_of_a_slab_atom_Å": 0.29, "structure_Å": "Ir 1.89 6.29 2.06; C 1.90 8.34 2.99; C 2.98 7.57 3.51; C 2.42 6.45 4.21; C 0.99 6.52 4.11; C 0.67 7.68 3.33; Ir 2.57 3.63 1.81; C 2.62 1.50 2.78; C 3.84 2.23 3.01; C 3.52 3.35 3.85; C 2.10 3.31 4.10; C 1.56 2.15 3.46; Ir 7.78 3.71 1.62; C 7.06 3.25 3.74; C 8.44 2.90 3.60; C 9.18 4.10 3.29; C 8.24 5.19 3.25; C 6.93 4.66 3.50"}}, {"copies": 4, "per_nm²": 3.9, "each_further_copy_eV": {"rev-vdW-DF2": 5.79, "r²SCAN+rVV10": 6.39, "optB88-vdW": 5.68, "RPBE": 7.77, "range": "2.09 eV, 33% of their mean size (0.71 eV without RPBE)", "signs": "agree"}, "mean_of_all_copies_eV": {"rev-vdW-DF2": 5.6, "r²SCAN+rVV10": 6.18, "optB88-vdW": 5.51, "RPBE": 7.12}, "in_rev-vdW-DF2": {"copies_by_their_bonds": {"Ir to 2 Al and 2 Ir": 4}, "bonds_to_the_slab_Å": {"Ir–Al": "2.40 to 3.07", "Ir–Ir": "2.69 to 3.00"}, "to_the_nearest_other_copy_Å": "2.73 to 2.74", "contacts_of_bonding_length_between_copies": {"Ir–Ir": 2}, "mean_bader_charge_e": -0.58, "work_function_eV": 3.59, "largest_move_of_a_slab_atom_Å": 0.29, "structure_Å": "Ir -0.82 6.12 1.83; C -1.11 8.24 2.84; C -0.05 7.80 3.68; C -0.44 6.58 4.27; C -1.78 6.29 3.86; C -2.22 7.33 2.99; Ir 4.40 6.10 1.84; C 3.37 7.89 2.81; C 4.73 8.07 3.23; C 5.08 6.95 4.03; C 3.95 6.08 4.09; C 2.88 6.66 3.34; Ir 0.10 3.54 2.04; C 0.69 1.58 2.99; C 1.75 2.54 3.12; C 1.26 3.62 3.93; C -0.11 3.33 4.26; C -0.45 2.07 3.68; Ir 5.34 3.55 2.04; C 5.20 1.72 3.30; C 6.55 1.89 2.88; C 7.02 3.16 3.39; C 5.97 3.72 4.19; C 4.84 2.84 4.11"}}], "denser_layers": "With 5 copies PET-MAD's relaxations left no such layer: a copy broke up (18 starts); two copies came within bonding distance (9 starts); a copy rose out of contact with the slab (5 starts). DFT didn't try that count. So the last row is where the search ended, and a real layer may saturate before or after it.", "whether_the_methods_agree_on_further_copies": {"margin_eV": 0.05, "on_each_member's_sign": {"agree": 4, "disagree": 0}, "on_each_pair's_order": {"agree": 5, "disagree": 1}}, "run_times": ["a search for a fragment's layers with the learned potential PET-MAD (130 atoms): 1,970 s on 16 vCPUs (AMD EPYC).", "anneals by molecular dynamics, and relaxations with a learned potential, and not DFT, 4 runs (75 to 108 atoms): 92 to 116 s each on one shared H100.", "relaxations with a learned potential, and not DFT, 4 runs (75 to 108 atoms): 1 to 2 s each on one shared H100.", "rev-vdW-DF2 relaxation of a slab in our DFT code, 19 runs (64 to 108 atoms): 18 to 864 s each on 16 vCPUs (AMD EPYC, Intel Xeon).", "rev-vdW-DF2 single point on a slab in our DFT code, with a search for lower electronic states, 6 runs (64 to 108 atoms): 13 to 624 s each on 16 vCPUs (AMD EPYC, Intel Xeon).", "r²SCAN+rVV10 single point on a slab in our DFT code, with a search for lower electronic states, 5 runs (64 to 108 atoms): 79 to 186 s each on 16 vCPUs (AMD EPYC).", "optB88-vdW single point on a slab in our DFT code, with a search for lower electronic states, 5 runs (64 to 108 atoms): 30 to 81 s each on 16 vCPUs (AMD EPYC, Intel Xeon).", "RPBE single point on a slab in our DFT code, with a search for lower electronic states, 5 runs (64 to 108 atoms): 19 to 151 s each on 16 vCPUs (AMD EPYC, Intel Xeon)."]}